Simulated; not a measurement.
{"formula": "C12H12N2O3", "space_group": "P-1", "property": "refractive index and optical absorption", "method": {"name": "r²SCAN+rVV10 by independent particles, moved to HSE06's gap, without excitons, local fields, phonons or spin–orbit coupling", "program": "dft", "known_error": "In our tests on three crystals of molecules or rare-gas atoms the refractive index was 6 to 9% too high, partly because their relaxed cells are denser than the measured ones."}, "notes": ["Local fields, which are strong in a molecule or a molecular ion, would lower the index most along its bonds, and can halve the birefringence, though they hardly changed a carbonate's.", "The onsets rest on HSE06's gap, which is too narrow in such crystals, and leave out excitons, which lower a real edge and so take back much of that error, or reverse it. In our two tests, that gap lay 0.3 and 0.4 eV above the measured edge of absorption.", "Coordinates of k are in the reciprocal axes of the conventional cell."], "caution": "The crystal's structure or ground state is in some doubt; see the notes after the results.", "structure": {"cell": {"a": 7.238, "b": 7.986, "c": 10.129, "alpha": 97.37, "beta": 97.24, "gamma": 115.11}, "sites": [["C", "2i", 0.0331, 0.2749, 0.0918], ["C", "2i", 0.0424, 0.4359, 0.3257], ["C", "2i", 0.0747, 0.6704, 0.8165], ["C", "2i", 0.1418, 0.191, 0.6776], ["C", "2i", 0.1759, 0.2563, 0.8164], ["C", "2i", 0.2141, 0.3822, 0.3734], ["C", "2i", 0.24, 0.0893, 0.6248], ["C", "2i", 0.2407, 0.3199, 0.1295], ["C", "2i", 0.3141, 0.2229, 0.9064], ["C", "2i", 0.3578, 0.4155, 0.2725], ["C", "2i", 0.3808, 0.0632, 0.7159], ["C", "2i", 0.4236, 0.1304, 0.8545], ["H", "2i", 0.0562, 0.803, 1.0087], ["H", "2i", 0.0711, 0.5907, 0.6085], ["H", "2i", 0.0388, 0.223, 0.6095], ["H", "2i", 0.1124, 0.5877, 0.3248], ["H", "2i", 0.1007, 0.3383, 0.8545], ["H", "2i", 0.1454, 0.2328, 0.3792], ["H", "2i", 0.2178, 0.0398, 0.5169], ["H", "2i", 0.3023, 0.4648, 0.4743], ["H", "2i", 0.4405, 0.5672, 0.2747], ["H", "2i", 0.4771, 0.3688, 0.2984], ["H", "2i", 0.4995, 0.2991, 0.0942], ["H", "2i", 0.464, 0.8914, 0.0781], ["O", "2i", 0.2615, 0.707, 0.8506], ["O", "2i", 0.3396, 0.006, 0.2724], ["O", "2i", 0.3991, 0.8384, 0.5585], ["N", "2i", 0.3592, 0.286, 0.047], ["N", "2i", 0.4878, 0.9582, 0.6638]], "relaxed_in": "r²SCAN+rVV10", "starting_structure": "a measured one from the Crystallography Open Database"}, "values": {"refractive_index_at_long_wavelengths": 1.84, "electronic_permittivity": 3.4, "refractive_index_at_589_nm": 1.93, "refractive_index_at_589_nm_by_polarisation": {"at 34° from b": 1.6, "at 40° from c": 1.95, "at 30° from a": 2.21}, "birefringence_at_long_wavelengths": 0.483, "birefringence_at_589_nm": 0.604, "abbe_number": null, "onset_of_direct_absorption_at_1_per_μm_eV": 2.66, "onset_above_band_gap_eV": 0.06, "onset_of_direct_absorption_at_10_per_μm_eV": 3.94, "direct_absorption_at_589_nm_per_μm": 0, "efficiency_of_an_ideal_solar_cell_0.5_μm_thick_by_direct_absorption_percent": 6.2}, "ground_state": {"method": "r²SCAN+rVV10", "program": "dft", "energy_above_hull_meV_per_atom": 295, "magnetic_order": "none"}, "notes_on_the_results": {"notes": ["Every transition is moved up by 0.81 eV, which makes the least direct gap 2.66 eV, as in HSE06. The band gap in HSE06 is 2.60 eV, and without phonons nothing is absorbed between the two.", "The transition across r²SCAN+rVV10's least direct gap, at the zone-boundary point k = (−0.5, 0.5, 0.5), is forbidden or nearly so: its Kane energy 2|p|²/m is under 0.01 eV. The first transition at that point whose mean Kane energy is 1 eV or more lies 1.40 eV higher.", "Some polarisation reaches 1 per μm at 2.66 eV, and at 2.83 eV all of them do, a spread of 0.16 eV. The first polarisation lies at 32° from b and the last at 54° from b, 86° apart.", "Up to 10 eV, the mean ε₂, smoothed by 0.1 eV, has 6 peaks, of which the lowest in energy and the most prominent are 0.56 at 2.8 eV, 7.1 at 4.2 eV, 4.3 at 5.5 eV and 2.2 at 6.5 eV.", "The mean index rises by 0.1136 from 656 to 486 nm, for an Abbe number of 8.2, which doesn't count, since the crystal absorbs at or near those wavelengths.", "Sunlight (AM1.5G) offers 5.0 mA/cm² above the band gap of 2.60 eV, of which a film 500 nm thick on a mirror, with no reflection at its front, absorbs 2.9 by direct transitions. With only the radiative loss of a perfect absorber with that gap, a film's efficiency would be 6.2%.", "The remaining notes are on the crystal's structure and ground state.", "Its volume ends 7% smaller than in the measured structure from which it began. The calculation leaves out thermal and zero-point expansion.", "In our tests on crystals of molecules, so narrow a gap in r²SCAN+rVV10 was typically 25 to 40% narrower than HSE06's, which may itself be too narrow."]}, "run_times": {"this_property": ["HSE06 single point with band energies (58 atoms, 18 k-points, bands at 6 k-points): 33 s on 32 vCPUs (Intel Xeon).", "r²SCAN+rVV10 single point with independent-particle optics (58 atoms, 40 k-points, 219 bands, k·p interpolation between the k-points): 22 s on 16 vCPUs (AMD EPYC).", "r²SCAN+rVV10 single point with independent-particle optics (58 atoms, 40 k-points, 1 k-point for the optics, 74 empty bands): 19 s on 16 vCPUs (AMD EPYC).", "Together these used 29 vCPU-minutes."]}}